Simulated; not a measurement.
{"formula": "Cu2SnGeAs4", "space_group": "I-4", "property": "Mössbauer parameters", "of": {"nucleus": "119Sn"}, "method": {"name": "r²SCAN", "program": "dft", "known_error": "In our tests its isomer shifts missed 27 measured ones by 0.12 mm/s on average, and its splittings were typically a quarter off, and too large for tin(II)."}, "notes": ["The parameters are for atoms at rest. Velocities are for the γ ray of 23.87 keV. The splitting has the sign of eQVzz, for the excited level's tabulated quadrupole moment Q of −132 mb (Stone, IAEA, INDC(NDS)-0833, 2021).", "The isomer shift is against CaSnO₃ or SnO₂, from the density at the nucleus by a straight line that is fitted to the measured shifts of 27 sites. How well it ranks similar crystals hasn't been tested.", "Spin–orbit coupling is left out, which can move the gradients at and beside Sn. In our tests it moved some heavy elements' by next to nothing, and Bi's in Bi₂Se₃ by over half."], "values": {"sites": {"Sn": {"isomer_shift_mm_per_s": 2.02, "quadrupole_splitting_mm_per_s": 0.06, "Vzz_1e21_V_per_m2": -0.66, "asymmetry": 0, "Vzz_axis": "along c"}}}, "structure": {"cell": {"a": 5.664, "c": 11.226}, "sites": [["Cu", "2a", 0, 0, 0], ["Cu", "2c", 0, 0.5, 0.25], ["Sn", "2b", 0, 0, 0.5], ["Ge", "2d", 0, 0.5, 0.75], ["As", "8g", 0.2208, 0.2349, 0.132]], "relaxed_in": "r²SCAN", "starting_structure": "a calculated one from the Open Quantum Materials Database"}, "ground_state": {"method": "r²SCAN", "program": "dft", "energy_above_hull_meV_per_atom": 40, "magnetic_order": "none"}, "notes_on_the_results": {"notes": ["By Löwdin's projections, Sn's valence shell holds 1.37 s and 2.22 p electrons, of which the p orbital along the axis of Vzz holds 0.75 electrons, and the two across it 0.74 each on average. These counts move charge from anions to cations, so they compare only between sites with like neighbours, and to about 0.03 electron. In our tests an imbalance of under 0.2 electron followed the gradient poorly. In a few test crystals an s electron was worth about +3.6 mm/s of shift, and a p electron −0.4."]}, "run_times": {"this_property": ["r²SCAN single point with electric field gradients, 2 runs (8 atoms): 18 s (1,024 k-points) and 49 s (2,304 k-points) on 16 vCPUs (AMD EPYC).", "r²SCAN single point (8 atoms, 576 k-points): 52 s on 4 vCPUs (AMD EPYC).", "Together these used 21 vCPU-minutes."]}}